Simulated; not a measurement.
{"formula": "LiCrP2S7", "space_group": "C2", "property": "refractive index and optical absorption", "method": {"name": "r²SCAN+rVV10 by independent particles, moved to HSE06's gap, without excitons, local fields, phonons or spin–orbit coupling", "program": "dft", "known_error": "We have no test on magnets, and in our tests on 54 other crystals with direct gaps over 1.2 eV, it missed the refractive index measured below the gap by 3% on average."}, "notes": ["In a magnet one shift for all transitions is crude, and those within an ion's own shell, which colour many such crystals, are missing.", "HSE06 can open a false gap in a magnetic chalcogenide, pnictide or intermetallic compound of V, Cr, Fe, Co or Ni that is really a metal, or make a real gap far too wide: in one of our tests three times the measured one.", "The onsets share the error of HSE06's gap. In our tests on 44 magnetic insulators of 3d metals, HSE06 missed the measured gap, mostly an edge of absorption, by 0.7 eV on average, and was usually too wide.", "The remaining notes are on the crystal's structure and ground state.", "Without a U, the gap in r²SCAN+rVV10 of a compound with moments on an open d shell can be several times too narrow.", "r²SCAN+rVV10 can choose the wrong magnetic order, or give one to a crystal that really has none."], "values": {"refractive_index_at_long_wavelengths": 2.16, "electronic_permittivity": 4.68, "refractive_index_at_589_nm": 2.27, "refractive_index_at_589_nm_by_polarisation": {"nearly perpendicular to the ab plane": 2.13, "along b": 2.32, "at 3° from a": 2.37}, "birefringence_at_long_wavelengths": 0.193, "birefringence_at_589_nm": 0.245, "abbe_number": 13, "onset_of_direct_absorption_at_1_per_μm_eV": 3.06, "onset_above_band_gap_eV": 0.04, "onset_of_direct_absorption_at_10_per_μm_eV": 3.85, "direct_absorption_at_589_nm_per_μm": 0, "efficiency_of_an_ideal_solar_cell_0.5_μm_thick_by_direct_absorption_percent": 3.7}, "structure": {"cell": {"a": 8.608, "b": 9.526, "c": 7.935, "beta": 121.54}, "sites": [["Li", "2a", 0, 0, 0], ["Cr", "2b", 0, 0.7129, 0.5], ["P", "4c", 0.1606, 0.0716, 0.4354], ["S", "2b", 0, 0.204, 0.5], ["S", "4c", 0.0257, 0.8933, 0.2937], ["S", "4c", 0.0837, 0.5455, 0.3333], ["S", "4c", 0.1862, 0.1955, 0.2419]], "relaxed_in": "r²SCAN+rVV10", "starting_structure": "a calculated one from the Alexandria database"}, "ground_state": {"method": "r²SCAN+rVV10", "program": "dft", "energy_above_hull_meV_per_atom": 62, "magnetic_order": "antiferromagnetic"}, "notes_on_the_results": {"notes": ["Every transition is moved up by 0.98 eV, which makes the least direct gap 3.04 eV, as in HSE06. The band gap in HSE06 is 3.01 eV, and without phonons nothing is absorbed between the two.", "The transition across r²SCAN+rVV10's least direct gap is weak: its Kane energy 2|p|²/m is 0.06 eV, as a mean over polarisations. The first transition at that point whose mean Kane energy is 1 eV or more lies 1.53 eV higher.", "Some polarisation reaches 1 per μm at 3.04 eV, and at 3.30 eV all of them do, a spread of 0.26 eV. The first polarisation lies at 16° from a and the last at 59° from a, 75° apart.", "Up to 10 eV, the mean ε₂, smoothed by 0.1 eV, has peaks of 5.2 at 7.2 eV, 4.9 at 8.1 eV and 5.5 at 9.7 eV.", "The mean indices, the absorption, its onsets and the efficiency are from n and k averaged over the three principal polarisations, whose permittivities are the eigenvalues of the complex tensor. The electronic permittivity is the mean of those eigenvalues in the static limit, and so needn't be the mean index squared.", "Sunlight (AM1.5G) offers 1.8 mA/cm² above the band gap of 3.01 eV, of which a film 500 nm thick on a mirror, with no reflection at its front, absorbs 1.5. With only the radiative loss of a perfect absorber with that gap, a film's efficiency would be 3.7%."]}, "run_times": {"this_property": ["HSE06 single point with band energies (22 atoms, 18 k-points, bands at 5 k-points, spin-polarised): 89 s on 16 vCPUs (Intel Xeon).", "r²SCAN+rVV10 single point with independent-particle optics (22 atoms, 72 k-points, 180 bands, k·p interpolation between the k-points, spin-polarised): 93 s on 16 vCPUs (Intel Xeon).", "r²SCAN+rVV10 single point with independent-particle optics (22 atoms, 72 k-points, 1 k-point for the optics, 49 empty bands, spin-polarised): 90 s on 16 vCPUs (Intel Xeon).", "Together these used 73 vCPU-minutes."]}}